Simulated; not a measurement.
{"formula": "CrZn2Ga", "space_group": "P4/mmm", "property": "electric field gradients and quadrupole couplings", "method": {"name": "r²SCAN", "program": "dft", "known_error": "In our tests on 74 crystals, none a known magnet or with a U, 83 quadrupole couplings lay typically 10% from the measured ones, but small ones can be far off, and in four salts with nearly degenerate d orbitals Fe's Mössbauer splittings were mostly 1.6 to 3 times too large."}, "notes": ["The gradients are for atoms at rest. Vzz is the tensor's principal value of largest size. A coupling is the size of eQVzz/h, for the isotope's tabulated quadrupole moment Q (Stone, IAEA, INDC(NDS)-0833, 2021).", "The remaining notes are on the crystal's structure and ground state.", "r²SCAN puts the magnetic metals Cr, Fe and Co too low in energy beside many of their compounds, so one that has been made can seem unstable, most of all where that element is among its competing phases.", "r²SCAN can give a metal moments that are too large, or that the real one lacks, and can choose the wrong order."], "caution": "Some of these results are doubtful; see the notes after them.", "values": {"sites": {"Cr": {"Vzz_1e21_V_per_m2": -0.77, "asymmetry": 0.79, "isotope": "53Cr", "quadrupole_coupling_size_MHz": 2.8, "highest_NQR_line_MHz": 1.54}, "Zn": {"Vzz_1e21_V_per_m2": 2.31, "asymmetry": 0.37, "isotope": "67Zn", "quadrupole_coupling_size_MHz": 6.81, "highest_NQR_line_MHz": 1.99}, "Ga": {"Vzz_1e21_V_per_m2": 4.43, "asymmetry": 0.19, "Vzz_axis": "along c", "isotope": "69Ga", "quadrupole_coupling_size_MHz": 18.3, "highest_NQR_line_MHz": 9.21}}}, "structure": {"cell": {"a": 3.828, "c": 3.908}, "sites": [["Cr", "1a", 0, 0, 0], ["Zn", "2e", 0, 0.5, 0.5], ["Ga", "1c", 0.5, 0.5, 0]], "relaxed_in": "r²SCAN", "starting_structure": "a calculated one from the Alexandria database"}, "ground_state": {"method": "r²SCAN", "program": "dft", "energy_above_hull_meV_per_atom": 37, "magnetic_order": "antiferromagnetic"}, "notes_on_the_results": {"notes": ["By Löwdin's projections, Ga's p orbital along the axis of Vzz holds 1.05 electrons, and the two across it 1.06 each on average. These counts move charge from anions to cations, so they compare only between sites with like neighbours, and to about 0.03 electron. In our tests an imbalance of under 0.2 electron followed the gradient poorly.", "At Cr and Zn, a coarser mesh of k-points may change the gradient by up to a quarter, or by 0.04 × 10²¹ V/m² where it is small.", "The gradients are those of the magnetic state, whose order, uneven filling of the orbitals or slight distortion can give a site a gradient or an asymmetry that the structure's symmetry forbids. Where it makes a site's atoms differ, the largest is given. Vzz runs from +2.21 to +2.31 at Zn. An NQR line leaves out the hyperfine field of that order, which would split it.", "The remaining notes are on the crystal's structure and ground state.", "In its magnetic order, a distortion strains the crystal by up to 0.3%, which is averaged out in the structure that is given."]}, "run_times": {"this_property": ["r²SCAN single point with electric field gradients, 2 runs (8 atoms, spin-polarised): 20 s (3,388 k-points) and 24 s (1,584 k-points) on 16 vCPUs.", "r²SCAN single point (8 atoms, 800 k-points, spin-polarised): 18 s on 16 vCPUs (Intel Xeon).", "Together these used 17 vCPU-minutes."]}}